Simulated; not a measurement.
{"film": "amorphous In–Ga–Zn oxide (In:Ga:Zn = 3:1:1)", "defect": "one added H", "method": "Plane-wave PAW DFT in VASP 6.6.1, with the potentials In_d, Ga_d_GW, Zn, O and H, at 450 eV, in a periodic amorphous cell of about 72 metal atoms, made self-consistent at the one k-point (¼, ¼, ¼). Each run begins with a rough one in PBEsol, which in a charged cell gives a BRMIX warning, as it starts from neutral atoms. Every run is a single point at a structure that r²SCAN relaxed in our DFT code, in a cell that a learned potential had quenched. A defect's structure is a minimum from a search about one site. It needn't be the lowest there, nor its charge the stable one. The cell has one defect for about 100 O, and a uniform background cancels any charge. Its O are matched to the perfect film's by the least movement, which also names any vacant site, and a distance from the defect is from the nearest of that site and its H. r²SCAN and LAK are meta-GGAs, and HSE06 is a screened hybrid. A shift is a core electron's binding energy, as XPS sees it, less its element's mean in the perfect cell. An initial-state shift has no hole, and is that of the depth of r²SCAN's 1s level, for the metals too. A shift with the hole comes from the cost in total energy of taking an electron from one atom's O 1s, In 3d, Ga 2p or Zn 2p shell and out of the cell, while the valence electrons relax, without spin, and the atoms and the other core electrons are held. That cost less the 1s level's depth is set against its mean over eight O, or two atoms of that metal, drawn at random from the perfect cell, and the difference is added to the initial-state shift. A defect's cell is aligned with the perfect one on the levels of the half of the atoms that lie furthest from the defect. The atoms described are any hydroxyl's O, the nearest metal to any H on metal and, where electrons are trapped, the nearby metal or pair of metals whose spheres gain most s electrons in r²SCAN. Beside an H, those must also match the metals that hold the electrons in our DFT code. If that leaves no O or no metal, the most changed one is added, which is that within 4 Å whose 1s level the defect moves most, up or down. In, Ga and Zn count as bonded to O within 2.65, 2.35 and 2.5 Å, and to H within 2.45, 2.2 and 2.25, and H to O within 1.3.", "film's_making": "The film is modelled by 8 cubic, periodic and stoichiometric cells of 168 atoms, with no surface and no hydrogen of their own. A learned potential cooled each from a melt, at 10 K/ps from 1,900 to 700 K, at no pressure. r²SCAN relaxed the cells to zero pressure, though a cube keeps a shear stress of about 1 GPa, and aged them: it put a vacancy (neutral, and +2) or a proton at each O, or a hydride beside each metal atom, relaxed, undid that and relaxed again, and kept any form that was over 0.04 eV lower with no O–O or metal–metal bond. A wider search can still find lower ones. A sputtered or ALD film isn't made so, and its structure may differ.", "known_errors": "An initial-state shift can have the wrong sign beside a defect: in our first 450 or so defects, r²SCAN's hole added 0.4 to 1.0 eV at a hydroxyl, and took 0.3 to 1.0 eV from a metal with trapped electrons, 0.2 ± 0.1 from a hydride's metal and 0.1 ± 0.2 from an O beside a vacancy. Beside a charged defect that was alone, with no free carriers, the shifts would be roughly 0.2 eV higher for each positive charge and lower for each negative one, which can be 100% of them, and that isn't added. The few drawn atoms leave the zero of the shifts with a hole unsure by about 0.04 eV, or 8% of a shift of 0.5 eV. In five defects' cells, a cutoff of 600 eV or four k-points moved r²SCAN's shifts by at most 0.01 eV, or 2% of their mean size. Between gases, such shifts were within about 5% of those of PySCF with all electrons, though each metal had only two or three gases. No larger cell was tried, and no second code has repeated a film.", "lab_check": "Against hydroxyls' measured O 1s shifts in eight crystalline hydroxides and oxyhydroxides, r²SCAN's were 14% (0.16 eV) off on average, mostly too small, which passes our bar of 25%. LAK's and HSE06's were 12% off. In amorphous InGaZnO₄, ZnGa₂O₄ and ZnAl₂O₄, seven separations of O 1s from a metal's line, less the same in that metal's own oxide, were 92% (0.23 eV) off in r²SCAN, which misses that bar, though the sources themselves scatter by 0.1 to 0.3 eV. The shifts of metal–metal bonds in GaSe and InSe had the right sign and were 33% too small, but are too few for a test. No shift at a vacancy or a hydride was checked.", "series": "XPS shifts: added H atoms in amorphous In–Ga–Zn oxide (In:Ga:Zn = 3:1:1)", "cell": {"name": "cell 2, site 159", "atoms_with_no_defect": "In42 Ga14 Zn14 O98", "side_Å": 12.91, "film's_density_g/cm³": 6.27}, "charge": "−1", "hydrogen_is": "H on metal", "atoms_within_4_Å_of_the_defect_or_described_below,_by_their_numbers_in_this_cell,_xyz_in_Å": "H 168: 0.00 0.00 0.00; Zn 65: -1.28 0.57 -0.84; Zn 68: 1.28 1.19 0.08; O 153: -1.59 -0.25 1.81; O 78: 2.35 -0.20 -0.84; In 22: 1.37 -1.99 -0.85; O 141: -0.58 -2.52 -0.56; In 38: -0.59 -2.14 1.53; O 132: 0.87 2.05 1.68; O 87: -0.58 0.88 -2.67; O 131: -1.34 2.57 -0.49; O 129: 1.48 2.19 -1.55; O 103: 1.48 -2.37 1.35; O 159: -3.01 -0.33 -0.89; O 75: 0.72 -1.61 -2.93; In 39: 1.85 0.52 -2.94; In 40: -0.87 3.13 1.56; In 30: -3.48 -0.79 1.15; In 15: -0.30 3.03 -2.34; Zn 58: 3.94 -0.26 0.26", "about_this_form": ["This form came from a search for H on metal, which usually isn't the lowest at this charge: in r²SCAN a hydroxyl beside a metal–metal bond is often lower.", "The film doesn't go back once this defect is undone, so its changes include a lasting rearrangement."], "atoms": [{"line": "O 1s of atom 87", "is": "the most changed O within 4 Å", "neighbours_(and_how_many_O_each_metal_has)": "Zn at 1.99 Å (3 O), In at 2.07 Å (6 O), In at 2.19 Å (6 O), In at 2.47 Å (7 O)", "from_the_defect_Å": 2.87, "in_the_perfect_film": "Zn at 2.00 Å (4 O), In at 2.10 Å (6 O), In at 2.21 Å (6 O), In at 2.29 Å (6 O)", "moved_from_there_Å": 0.23, "initial-state_shift_in_r²SCAN_eV": -0.48, "of_which_the_change_from_the_perfect_film_eV": -0.29, "shift_with_the_hole_eV": {"r²SCAN": -0.57, "LAK": -0.6, "HSE06": -0.62}}, {"line": "Zn 2p of atom 65", "is": "the nearest metal to an H on metal", "neighbours": "O at 1.95, 1.99 and 2.03 Å; H at 1.63 Å; nearest metal Zn at 2.79 Å", "from_the_defect_Å": 1.63, "in_the_perfect_film": "O at 1.99, 2.00, 2.00 and 2.06 Å; nearest metal In at 3.12 Å", "moved_from_there_Å": 0.2, "initial-state_shift_in_r²SCAN_eV": 0.19, "of_which_the_change_from_the_perfect_film_eV": 0.34, "shift_with_the_hole_eV": {"r²SCAN": -0.18, "LAK": -0.21, "HSE06": -0.21}}], "other_atoms_within_4_Å": {"columns": "the atom (and its neighbours), its distance from the defect in Å, its initial-state shift in r²SCAN, and the change in that from the perfect film, in eV", "rows": ["Zn 68 (3 O and 1 H, was 4 O) 1.75 0.20 0.25", "O 153 (In2Ga) 2.43 -0.05 -0.01", "O 78 (In2Zn2) 2.50 -0.11 0.14", "In 22 (5 O) 2.56 -0.12 0.05", "O 141 (In3, was In2Zn) 2.65 -0.66 -0.12", "In 38 (6 O, was 5 O) 2.70 0.20 0.12", "O 132 (In2Zn) 2.79 -0.17 -0.06", "O 131 (In3Zn) 2.94 -0.24 0.01", "O 129 (In3Zn) 3.06 -0.34 -0.01", "O 103 (In2Zn2) 3.10 0.26 -0.04", "O 159 (In2Zn2) 3.15 0.26 0.20", "O 75 (In4Ga, was In3Ga) 3.42 -0.23 -0.09", "In 39 (7 O, was 6 O) 3.52 0.17 -0.01", "In 40 (5 O) 3.60 0.32 -0.04", "In 30 (5 O) 3.74 -0.01 0.02", "In 15 (6 O) 3.84 -0.19 -0.10", "Zn 58 (4 O) 3.96 -0.07 -0.23"]}, "initial-state_shifts_in_r²SCAN_of_the_cell's_98_O": {"mean_change_from_the_perfect_film_of_the_10_within_4_Å_eV": -0.03, "greatest_eV": {"here": 0.85, "at_the_same_sites_in_the_perfect_film": 0.88}, "number_over_+0.8_eV": {"here": 2, "at_the_same_sites_in_the_perfect_film": 1}}, "rough_addition_to_the_shifts_beside_the_defect_if_it_were_alone,_with_no_background_or_free_carriers,_as_a_point_charge_in_the_film's_calculated_static_permittivity_eV": -0.19, "mean_seconds_for_one_hole_on_16_vCPUs,_with_the_last_two_starting_from_r²SCAN's_orbitals": {"the start in PBEsol": 270, "r²SCAN": 450, "LAK": 892, "HSE06": 3150}, "run_times": ["r²SCAN ground state, with core levels and field gradients, in VASP, 2 runs (168 to 169 atoms): 581 to 664 s each on 16 vCPUs (AMD EPYC, Intel Xeon).", "single points with a core hole in r²SCAN, then LAK, then HSE06, in VASP, 2 runs (169 atoms): 4,150 to 5,377 s each on 16 vCPUs (AMD EPYC, Intel Xeon).", "LAK ground state, with core levels and field gradients, in VASP (169 atoms): 834 s on 16 vCPUs (AMD EPYC).", "HSE06 ground state, with core levels and field gradients, in VASP (169 atoms): 2,862 s on 16 vCPUs (Intel Xeon)."]}